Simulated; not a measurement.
{"formula": "Cr2GeVTe6", "space_group": "R3", "property": "orbital make-up of the electronic states", "method": {"name": "r²SCAN+rVV10, with Löwdin's projections of the states", "program": "our DFT code", "known_error": "In our tests on 61 crystals, our DFT code and VASP agreed within 0.05 eV on a centre and 1 point on a share nine times in ten, but another choice of orbitals often changes a share by 10 to 60% of itself, and typically moves a centre by 0.1 eV, or by 0.3 for an early metal's d and 0.7 for a metal's p."}, "notes": ["Our DFT code projects the states on free atoms' orbitals, made orthogonal by Löwdin's method, and our own script averages over energy, so counts and shares are approximate.", "A shell's centre is the mean energy of the middle 80% of its filled states, over all its element's atoms, and its marks are the means around their 10% and 90% points. Its count includes its share of the bonds, so a formally empty shell has one too.", "Energies are from the Fermi level, and states are counted down to −17 eV. A shell may have gaps between its marks, so its centre is a mean and needn't be a level. Weight in a distant band can pull a mark far out, and the centre too.", "Densities of states are of both spins, and are converged to about 5%, except beside narrow peaks and in dips. Those at the Fermi level are averaged over about 0.1 eV, so beside a steep edge they take in its tail.", "The rest of the states lies in shells that aren't named, such as most elements' outer s, or in no orbital, as between the atoms. Most metals' empty p shells aren't projected on, so their neighbours' counts and shares take in part of that weight.", "These states are calculated without spin–orbit coupling, which would split Te 5p.", "The remaining notes are on the crystal's structure and ground state.", "r²SCAN+rVV10 can give a metal moments that are too large, or that the real one lacks, and can choose the wrong order."], "values": {"filled_shells": {"Cr 3d": {"electrons_per_atom": 4.9, "centre_eV": -2.27, "lower_mark_eV": -4.1, "upper_mark_eV": -1.0}, "Ge 4s": {"electrons_per_atom": 1.7, "centre_eV": -7.72, "lower_mark_eV": -12.4, "upper_mark_eV": -1.2}, "Ge 4p": {"electrons_per_atom": 2.3, "centre_eV": null, "lower_mark_eV": null, "upper_mark_eV": -1.4}, "V 3d": {"electrons_per_atom": 3.8, "centre_eV": -1.58, "lower_mark_eV": -4.0, "upper_mark_eV": -0.4}, "Te 5s": {"electrons_per_atom": 1.8, "centre_eV": -11.31, "lower_mark_eV": -12.4, "upper_mark_eV": -8.4}, "Te 5p": {"electrons_per_atom": 4.4, "centre_eV": -2.83, "lower_mark_eV": -5.2, "upper_mark_eV": -0.8}}, "states_at_the_fermi_level_per_eV_per_atom": 0.37, "mean_states_per_eV_per_atom_in_ranges_from_the_fermi_level": {"−1.5 to 0 eV": 0.68, "−0.3 to 0 eV": 0.33, "0 to 0.3 eV": 0.38, "0 to 1.5 eV": 0.36}, "shares_at_the_fermi_level_percent": {"Te 5p": 37, "V 3d": 34, "Cr 3d": 17, "Ge 4s": 4, "Te 5s": 2, "Ge 4p": 1, "the rest": 3}, "states_at_the_fermi_level_per_eV_per_atom_of_its_element": {"Cr 3d": 0.31, "Ge 4s": 0.16, "Ge 4p": 0.051, "V 3d": 1.25, "Te 5s": 0.015, "Te 5p": 0.23}}, "structure": {"cell": {"a": 7.007, "c": 18.335}, "sites": [["Cr", "3a", 0, 0, 0], ["Cr", "3a", 0, 0, 0.4986], ["Ge", "3a", 0, 0, 0.1895], ["V", "3a", 0, 0, 0.6845], ["Te", "9b", 0.0042, 0.6829, 0.0903], ["Te", "9b", 0.017, 0.367, 0.2601]], "relaxed_in": "r²SCAN+rVV10", "starting_structure": "a calculated one from the Alexandria database"}, "ground_state": {"method": "r²SCAN+rVV10", "program": "our DFT code", "energy_above_hull_meV_per_atom": 109, "magnetic_order": "ferromagnetic"}, "notes_on_the_results": {"notes": ["Part of Ge 4p lies far down, among the s bands, which pull its lower mark down to −11.4 eV, and can pull its centre too, which comes out at −4.62 eV, so neither is given as a value.", "Within 1.5 eV of the Fermi level the density of states, per eV and atom and averaged over about 0.1 eV, is highest (1.00) at −0.80 eV. Within 1.5 eV of the Fermi level it is lowest (0.25) at +0.50 eV."]}, "run_times": {"this_property": ["Our DFT code, r²SCAN+rVV10 single point with density of states (10 atoms, 6×6×6 k-mesh, 12×12×12 k-mesh for the density of states, spin-polarised): 2.6 min on 16 vCPUs (AMD EPYC)."]}}